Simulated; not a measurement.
{"formula": "Ti7WN8", "space_group": "Fm-3m", "property": "Raman spectrum", "method": {"name": "harmonic modes at Γ, from force constants by perturbation theory in r²SCAN", "program": "The DFT code, with our own scripts for the modes and their symmetries", "known_error": "In our tests on 8 metals, half of 23 measured Raman lines were met within 2.1%, but three were 13 to 15% off."}, "notes": ["Only a few kinds of bond are examined in naming a mode's motion, so it may also stretch others.", "The lines' areas aren't calculated.", "The k-points can move a metal's low modes far: in our tests a denser mesh raised one by half in one metal, and made a large imaginary one real in another.", "The values leave out spin–orbit coupling."], "caution": "Some of these results are doubtful; see the notes after them.", "values": {"lines_allowed_by_symmetry": 4, "strongest_line_cm-1": null, "strongest_line_percent_of_area": null, "strongest_line_efficiency_1e-9_per_cm_per_sr": null, "total_efficiency_1e-9_per_cm_per_sr": null, "lines": [{"frequency_cm-1": 526, "symmetry": "T2g", "kinetic_energy_and_motion": "N 100%; stretches Ti–N"}, {"frequency_cm-1": 581, "symmetry": "T2g", "kinetic_energy_and_motion": "N 100%; stretches Ti–N"}, {"frequency_cm-1": 582, "symmetry": "Eg", "kinetic_energy_and_motion": "N 100%; stretches W–N and Ti–N"}, {"frequency_cm-1": 606, "symmetry": "A1g", "kinetic_energy_and_motion": "N 100%; stretches W–N and Ti–N"}], "optical_modes_by_where_symmetry_allows_them": {"Raman": "A1g + Eg + 2T2g", "infrared": "7T1u", "neither Raman nor infrared": "A2u + Eu + T1g + 3T2u"}}, "structure": {"cell": {"a": 8.484}, "sites": [["Ti", "4a", 0, 0, 0], ["Ti", "24d", 0, 0.25, 0.25], ["W", "4b", 0.5, 0.5, 0.5], ["N", "8c", 0.25, 0.25, 0.25], ["N", "24e", 0.247, 0, 0]], "relaxed_in": "r²SCAN", "starting_structure": "an ordered model of a disordered alloy, made by putting other elements into a structure from the Materials Project or the Crystallography Open Database and relaxing it with the learned potential PET-OMat"}, "ground_state": {"method": "r²SCAN", "program": "dft", "energy_above_hull_meV_per_atom": 53, "magnetic_order": "none"}, "notes_on_the_results": {"notes": ["In r²SCAN the crystal has no gap, so any laser would be in resonance.", "The lowest frequency is too near zero to tell whether the crystal would distort, since for such a vibration a real one under 52 cm⁻¹ can't be told from an imaginary one.", "An imaginary mode, T1u at 19i cm⁻¹, isn't Raman-active, and so isn't among the lines.", "Its harmonic spectrum, by frozen waves, has a mode of 169i cm⁻¹ at L, so the crystal may distort at 0 K, and all of this is for the undistorted structure."]}, "run_times": {"this_property": ["r²SCAN DFPT Γ-point phonons with their ground state (16 atoms, 9×9×9 k-mesh): 22 min on 16 vCPUs (AMD EPYC)."]}}